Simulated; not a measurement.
{"formula": "Tl2AgBaBr5", "space_group": "Cmc2_1", "property": "Bader charges", "method": {"name": "r²SCAN+rVV10, with Bader's analysis of the density", "program": "our DFT code", "known_error": "In our tests on over 100 crystals, our DFT code's and VASP's mean charges of an element differed by 0.01 e in the median, and by about 0.3 e at most, in perchlorates, where our DFT code's match a calculation with all the electrons."}, "notes": ["Sites are numbered by element in the order of the structure's list, and are given only where an element's atoms differ by 0.05 e or more.", "A Bader charge is not an oxidation state: in a salt it's usually smaller, and in an alloy it also counts how the atoms share the space.", "Our own script averages the atoms' charges, and gives any maximum of the density on a bond between two like atoms of a non-metal or metalloid to those atoms.", "The values leave out spin–orbit coupling.", "The remaining notes are on the crystal's structure and ground state.", "r²SCAN+rVV10 puts Cu's and Ag's filled d levels too high, so such a compound's gap is typically 1 to 2 eV too narrow, and can close.", "With spin–orbit coupling a gap in r²SCAN+rVV10 is usually too narrow, so it needn't be nearer the real one than the gap without."], "caution": "The crystal's structure or ground state is in some doubt; see the notes after the results.", "values": {"mean_charges_e": {"Tl": 0.68, "Ag": 0.46, "Ba": 1.55, "Br": -0.67}, "charges_of_unlike_sites_e": {"Br1": -0.59, "Br2": -0.72, "Br3": -0.7, "Br4": -0.67, "Br5": -0.68}, "mean_basin_volumes_Å3": {"Tl": 30.8, "Ag": 22.2, "Ba": 26.7, "Br": 35.3}}, "structure": {"cell": {"a": 4.57, "b": 18.876, "c": 13.3}, "sites": [["Tl", "4a", 0, 0.1024, 0], ["Tl", "4a", 0, 0.1613, 0.3156], ["Ag", "4a", 0, 0.4815, 0.3163], ["Ba", "4a", 0, 0.1526, 0.6067], ["Br", "4a", 0, -0.0044, 0.7167], ["Br", "4a", 0, 0.2694, 0.9726], ["Br", "4a", 0, 0.3359, 0.2834], ["Br", "4a", 0, 0.328, 0.6516], ["Br", "4a", 0, 0.461, 0.9977]], "relaxed_in": "r²SCAN+rVV10", "starting_structure": "a calculated one from the Alexandria database"}, "ground_state": {"method": "r²SCAN+rVV10", "program": "our DFT code", "energy_above_hull_meV_per_atom": 40, "magnetic_order": "none"}, "notes_on_the_results": {"notes": ["The remaining notes are on the crystal's structure and ground state.", "The crystal's relaxation moved far from the starting structure."]}, "run_times": {"this_property": ["Our DFT code, r²SCAN+rVV10 single point with Bader charges (18 atoms, 80 k-points): 38 s on 16 vCPUs (Intel Xeon)."]}}